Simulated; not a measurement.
{"formula": "InGa5I6", "space_group": "C2/m", "property": "electric field gradients and quadrupole couplings", "method": {"name": "r²SCAN+rVV10", "program": "dft", "known_error": "In our tests on 74 crystals, 83 quadrupole couplings of various elements lay typically 10% from the measured ones, and within 25% four times in five, though small ones can be far off."}, "notes": ["The gradients are for atoms at rest. Vzz is the tensor's principal value of largest size. A coupling is the size of eQVzz/h, for the isotope's tabulated quadrupole moment Q (Stone, IAEA, INDC(NDS)-0833, 2021). A site's number counts its element's sites in the structure's order.", "Spin–orbit coupling is left out, which can move the gradients at and beside In and I. In our tests it moved some heavy elements' by next to nothing, and Bi's in Bi₂Se₃ by over half.", "The remaining notes are on the crystal's structure and ground state.", "The gap of a halide in r²SCAN+rVV10 is typically 25 to 35% too narrow, by our tests."], "caution": "Some of these results are doubtful; see the notes after them.", "structure": {"cell": {"a": 8.06, "b": 13.885, "c": 8.03, "beta": 109.35}, "sites": [["In", "2a", 0, 0, 0], ["Ga", "2d", 0, 0.5, 0.5], ["Ga", "4g", 0, 0.3335, 0], ["Ga", "4h", 0, 0.1652, 0.5], ["I", "4i", 0.2625, 0, 0.7503], ["I", "8j", 0.2413, 0.3281, 0.7418]], "relaxed_in": "r²SCAN+rVV10", "starting_structure": "a calculated one from the Alexandria database"}, "values": {"sites": {"In": {"Vzz_1e21_V_per_m2": -0.69, "asymmetry": 0.17, "isotope": "115In", "quadrupole_coupling_size_MHz": 12.8, "highest_NQR_line_MHz": 2.13}, "Ga1": {"Vzz_1e21_V_per_m2": -1.13, "asymmetry": 0.38, "isotope": "69Ga", "quadrupole_coupling_size_MHz": 4.67, "highest_NQR_line_MHz": 2.39}, "Ga2": {"Vzz_1e21_V_per_m2": 0.29, "asymmetry": 0.52, "isotope": "69Ga", "quadrupole_coupling_size_MHz": 1.19, "highest_NQR_line_MHz": 0.622}, "Ga3": {"Vzz_1e21_V_per_m2": 0.66, "asymmetry": 0.05, "isotope": "69Ga", "quadrupole_coupling_size_MHz": 2.73, "highest_NQR_line_MHz": 1.37}, "I1": {"Vzz_1e21_V_per_m2": -0.41, "asymmetry": 0.82, "Vzz_axis": "along b", "isotope": "127I", "quadrupole_coupling_size_MHz": 6.78, "highest_NQR_line_MHz": 1.85}, "I2": {"Vzz_1e21_V_per_m2": 1.05, "asymmetry": 0.5, "Vzz_axis": "along its bonds to Ga and In", "isotope": "127I", "quadrupole_coupling_size_MHz": 17.4, "highest_NQR_line_MHz": 5.0}}}, "ground_state": {"method": "r²SCAN+rVV10", "program": "dft", "energy_above_hull_meV_per_atom": 113, "magnetic_order": "none"}, "notes_on_the_results": {"notes": ["By Löwdin's projections, I1's p orbital along the axis of Vzz holds 1.70 electrons, and the two across it 1.70 each on average; I2's p orbital along the axis of Vzz holds 1.69 electrons, and the two across it 1.71 each on average. These counts move charge from anions to cations, so they compare only between sites with like neighbours, and to about 0.03 electron. In our tests an imbalance of under 0.2 electron followed the gradient poorly.", "Where the asymmetry is near 1, Vzz's sign and axis say little."]}, "run_times": {"this_property": ["r²SCAN+rVV10 single point with electric field gradients (12 atoms, 96 k-points): 15 s on 16 vCPUs (Intel Xeon).", "r²SCAN+rVV10 single point (12 atoms, 96 k-points): 23 s on 16 vCPUs (Intel Xeon).", "Together these used 10 vCPU-minutes."]}}